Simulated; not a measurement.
{"formula": "MnSn4Te5", "space_group": "I4", "property": "lattice thermal conductivity", "of": {"temperature_K": 600}, "method": {"name": "the phonons' Boltzmann equation with three-phonon, four-phonon and isotope scattering but none by spins, and wave-like tunnelling between branches, on forces from r²SCAN+rVV10", "program": "The DFT code, phono3py 4.13 and FourPhonon 1.3, with our own scripts for the force constants", "known_error": "In our tests near 300 K, some in PBEsol, crystals that were too anharmonic for this method or had imaginary modes came out at 0.3 to 4 times the measured value."}, "notes": ["The crystal is taken as perfectly ordered, and any mixing of its elements on one kind of site, as in a solid solution, would usually lower the conductivity, and greatly if their masses differ widely.", "An element's sites are numbered in the order in which the structure lists them.", "Wavevectors q are in the reciprocal axes of the conventional cell.", "The values leave out spin–orbit coupling.", "The remaining notes are on the crystal's structure and ground state.", "r²SCAN+rVV10 can choose the wrong magnetic order, or give one to a crystal that really has none."], "caution": "Some of these results are doubtful; see the notes after them.", "structure": {"cell": {"a": 9.836, "c": 6.28}, "sites": [["Mn", "2a", 0, 0, 0], ["Sn", "8c", 0.0987, 0.299, 0.5208], ["Te", "2a", 0, 0, 0.5327], ["Te", "8c", 0.0948, 0.2834, 0.0279]], "relaxed_in": "r²SCAN+rVV10", "starting_structure": "a calculated one from the Alexandria database"}, "values": {"conductivity_W_per_m_K": null}, "ground_state": {"method": "r²SCAN+rVV10", "program": "dft", "energy_above_hull_meV_per_atom": 30, "magnetic_order": "antiferromagnetic"}, "notes_on_the_results": {"notes": ["The conductivity isn't settled, since in displacements as large as thermal motion's at 600 K the cubic forces are 35.6% of the harmonic ones, and we trust force constants of the lattice at rest only up to 30%. The fitted force constants give no imaginary phonon.", "Its phonons' widths are on average 19.1% of their frequencies, counting none as over 100%, where we trust this perturbation theory only up to 8%. Without four-phonon scattering, whose calculated rates are unsure once they are so high, the mean width would be 9.9%. The solution itself came to 0.63 W/(m K), as a mean over directions. That and the figures below may be far off, and count as no values. In our tests, crystals that were too anharmonic mostly came out at 0.4 to 0.9 times their measured conductivities, but CuI at 4 times. The force constants were fitted to the forces in 70 randomly displaced supercells, without the long-range forces of Born charges, for which the crystal's gap in r²SCAN+rVV10 is too narrow.", "By direction, the solution came to 0.64 W/(m K) in the plane of a and b, and 0.62 along c.", "The forces are those of the antiferromagnetic state that was calculated, at 0 K. Its spins then have less symmetry than the crystal, so the fit averages the force constants over their domains, and misses the harmonic forces by 3.4%. Heat that the spins carry is left out, and so is their scattering of phonons. That scattering would lower the lattice's part, above all where the spins are disordered. In our test at 300 K, MnF₂, MnO and MnTe, and NiO and Fe₂O₃ with a U, came out at 0.7 to 1.4 times their measured conductivities, but Cr₂O₃ at 3.4 times.", "The heat capacity is 1.36 MJ/(m³ K). In displacements as large as classical thermal motion's, the cubic forces are 36% of the harmonic ones. The strongest bonds set that figure, which says little of a loosely held atom. Over all the modes, most of which carry little heat, the phonons' widths are on average 19.1% of their frequencies, and would be 9.9% without four-phonon scattering. Four-phonon collisions make 37% of the scattering of those that carry the heat.", "Half of the heat is carried by phonons below 40 cm⁻¹, and nine tenths below 95, in a spectrum that reaches 145. Half is carried by free paths of over 1.9 nm, in modes that hold 3.1% of the heat capacity. Half is carried by phonons that are faster than 1.4 km/s, and half by those that live longer than 1.2 ps. These medians follow whichever modes still carry the heat, so more scattering can raise them.", "By frequency, in steps of 20 cm⁻¹ from zero, the shares of the heat are 28, 22, 21, 11, 10 and 6%, with 2% above 120. By branch, counted from the lowest at each wavevector, the first 6 carry 24, 22, 11, 5, 3 and 2%, and the other 24 together 32%.", "These are the 8 modes with the largest shares of the heat on this mesh of 882 wavevectors, each with its number of equivalent wavevectors, its frequency, speed and lifetime, and their joint share: branch 1 at q = (1/7, 0, 0), ×4, 7 cm⁻¹, 1.5 km/s, 70 ps, 5.6%; branch 2 at q = (1/7, 0, 0), ×4, 10 cm⁻¹, 2.9 km/s, 15 ps, 4.2%; branch 1 at q = (0, 0, 1/9), ×2, 8 cm⁻¹, 1.4 km/s, 50 ps, 2.3%; branch 1 at q = (1/7, 1/7, 0), ×4, 10 cm⁻¹, 1.4 km/s, 37 ps, 2.2%; branch 1 at q = (1/7, 0, 1/9), ×8, 13 cm⁻¹, 2.3 km/s, 5.8 ps, 2.1%; branch 2 at q = (1/7, 1/7, 0), ×4, 16 cm⁻¹, 3.3 km/s, 4.8 ps, 1.5%; branch 3 at q = (1/7, 0, 0), ×4, 20 cm⁻¹, 4.1 km/s, 2.2 ps, 1.3%; branch 1 at q = (2/7, 0, 0), ×4, 14 cm⁻¹, 1.4 km/s, 20 ps, 1.0%. The modes nearest Γ also stand for the longer waves that the mesh misses, so their shares, and those of the lowest frequencies, depend on the mesh. The four-phonon rates are sampled at random, so the lifetime and share of a mode that is scattered mostly that way can be far off.", "It would be 41% higher without four-phonon scattering, the same with one isotope of each element, and 1% lower by relaxation times, which treat every collision as resisting the flow. Tunnelling between modes gives 51% of it, or 0.32 W/(m K), which is left out of the shares of the heat above. Our own correction for the longest sound waves, which phono3py's mesh samples poorly, gives 4% of the conductivity. In grains of 100 nm, whose walls scatter every phonon, it is 0.60 W/(m K), or 95% as much. That includes 0.32 W/(m K) of tunnelling, which was calculated again with the walls' scattering added to the modes' widths. Of the heat in those grains, tunnelling aside, half is carried below 43 cm⁻¹ and nine tenths below 98, and the lowest three branches carry 53%. Tunnelling isn't calculated again for the mean values without four-phonon scattering and with one isotope of each element, but is held at 0.32 W/(m K).", "By the fitted force constants, the lowest optical mode at Γ is 44 cm⁻¹, moving the atoms mostly along c, with 60% of its kinetic energy on Sn and 40% on Te (40% on Te2); and the lowest mode of the waves that double the cell, at q = (1/2, 0, 1/2), is 25 cm⁻¹, moving the atoms mostly along c, with 71% of its kinetic energy on Te (59% on Te1 and 12% on Te2) and 23% on Mn. Under 40 cm⁻¹ the fit can be off by tens of cm⁻¹, and can hide a weak instability. A mode can be low because its atoms are heavy, so these shares needn't show which atom is held most loosely.", "At 600 K its phonons are strongly damped. Heat then also shifts their frequencies, which is left out, and can change the value by a third or more.", "Its harmonic spectrum, by frozen waves, leaves it unsettled whether any mode is imaginary.", "The remaining notes are on the crystal's structure and ground state.", "The ground state's band edges weren't searched for again with spin–orbit coupling, so its gap with that may be too wide.", "Calculated moments can open a gap as narrow as this crystal's in one that is really a metal, as r²SCAN's do in TaSe₂, though a real gap may also be wider."]}, "run_times": {"this_property": ["Drawing of randomly displaced supercells: 1 s on 4 vCPUs (AMD EPYC).", "r²SCAN+rVV10 single point, 74 runs (spin-polarised): from 66 s (60 atoms, 18 k-points) to 6.8 min (80 atoms, 16 k-points) on 16 vCPUs, summing to 3.4 h.", "phono3py and FourPhonon, phonon Boltzmann transport with three-phonon scattering and randomly sampled four-phonon processes, after a fit of force constants to given forces (10 atoms, 882 three-phonon q-points): 3.0 min on 16 vCPUs (Intel Xeon).", "Together these used 55 vCPU-hours."]}}